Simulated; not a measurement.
{"formula": "Th(AsO4)Br", "space_group": "C2/m", "property": "spin–orbit splittings at the band edges", "method": {"name": "r²SCAN with spin–orbit coupling", "program": "dft", "known_error": "In our tests on 11 semiconductors with no atom heavier than tellurium, r²SCAN's split-off energies were typically 5% under the measured ones (in Carrier and Wei, arXiv:cond-mat/0403409), while its gaps are usually too narrow, and its spin splittings have had only one test against measurement (Sakano et al., arXiv:1205.3005)."}, "notes": ["The bands, and so the gap, were made self-consistent with spin–orbit coupling, with no atom moved.", "The crystal has an inversion, which with time reversal keeps every level twofold, so no band's spins are split.", "Coordinates of k are in the reciprocal axes of the conventional cell.", "The remaining notes are on the crystal's structure and ground state.", "The gap in r²SCAN is typically 20 to 30% too narrow, by our tests."], "structure": {"cell": {"a": 10.423, "b": 7.156, "c": 6.86, "beta": 104.85}, "sites": [["Th", "4i", 0.2437, 0, 0.1475], ["As", "4i", 0.3656, 0, 0.7356], ["O", "4i", 0.2913, 0, 0.4898], ["O", "4i", 0.4701, 0, 0.2223], ["O", "8j", 0.1893, 0.3199, 0.1425], ["Br", "4i", 0.0211, 0, 0.7568]], "relaxed_in": "r²SCAN", "starting_structure": "a calculated one from the Alexandria database"}, "values": {"r²SCAN_gap_without_the_coupling_eV": 3.49, "r²SCAN_gap_with_the_coupling_eV": 3.48, "valence_top_at": "Γ", "conduction_bottom_at": "zone-boundary point k = (1, 0, 0)", "valence_spin_splitting_meV": 0, "valence_spin_splitting_coefficient_α_eV_Å": 0, "conduction_spin_splitting_meV": 0, "conduction_spin_splitting_coefficient_α_eV_Å": 0}, "ground_state": {"method": "r²SCAN", "program": "dft", "energy_above_hull_meV_per_atom": 0, "magnetic_order": "none"}, "notes_on_the_results": {"notes": ["Without the coupling, neither edge is a threefold level that lies clear of the other bands, so no split-off energy is given."]}, "run_times": {"this_property": ["r²SCAN+SOC single point with band energies (14 atoms, 48 k-points, with a search for the band edges over many further k-points): 10 s on 16 vCPUs (AMD EPYC)."]}}